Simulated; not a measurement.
{"formula": "CsTiO(AsO4)", "space_group": "Pna2_1", "property": "Bader charges", "method": {"name": "r²SCAN, with Bader's analysis of the density", "program": "our DFT code", "known_error": "In our tests on over 100 crystals, our DFT code's and VASP's mean charges of an element differed by 0.01 e in the median, and by about 0.3 e at most, in perchlorates, where our DFT code's match a calculation with all the electrons."}, "notes": ["Sites are numbered by element in the order of the structure's list, and are given only where an element's atoms differ by 0.05 e or more.", "A Bader charge is not an oxidation state: in a salt it's usually smaller, and in an alloy it also counts how the atoms share the space.", "Our own script averages the atoms' charges, and gives any maximum of the density on a bond between two like atoms of a non-metal or metalloid to those atoms.", "The remaining notes are on the crystal's structure and ground state.", "In a wide-gap oxide of Ti, V, Nb, Ta, Mo or W, the gap in r²SCAN is typically 0 to 15% below the measured edge of absorption, by our tests."], "structure": {"cell": {"a": 13.499, "b": 6.885, "c": 10.691}, "sites": [["Cs", "4a", 0.1111, 0.1961, 0], ["Cs", "4a", 0.1139, 0.7862, 0.2426], ["Ti", "4a", 0.1294, 0.502, 0.5869], ["Ti", "4a", 0.2517, 0.2613, 0.3372], ["As", "4a", -0.0002, 0.6709, 0.8327], ["As", "4a", 0.1774, 0.0042, 0.5804], ["O", "4a", 0.0156, 0.4809, 0.4528], ["O", "4a", 0.015, 0.5402, 0.7001], ["O", "4a", 0.1038, 0.1947, 0.3088], ["O", "4a", 0.1012, 0.8125, 0.8563], ["O", "4a", 0.1102, 0.2034, 0.6169], ["O", "4a", 0.1122, 0.804, 0.5416], ["O", "4a", 0.2165, 0.4403, 0.4541], ["O", "4a", 0.217, 0.5648, 0.7024], ["O", "4a", 0.2465, 0.4546, 0.2023], ["O", "4a", 0.2449, 0.5492, 0.9583]], "relaxed_in": "r²SCAN", "starting_structure": "a measured one from the Crystallography Open Database"}, "values": {"mean_charges_e": {"Cs": 0.9, "Ti": 2.38, "As": 2.84, "O": -1.22}, "charges_of_unlike_sites_e": {"O1": -1.25, "O2": -1.25, "O3": -1.26, "O4": -1.24, "O5": -1.24, "O6": -1.25, "O7": -1.14, "O8": -1.13, "O9": -1.24, "O10": -1.23}, "mean_basin_volumes_Å3": {"Cs": 33.5, "Ti": 7.1, "As": 7.7, "O": 15.2}}, "ground_state": {"method": "r²SCAN", "program": "our DFT code", "energy_above_hull_meV_per_atom": 0, "magnetic_order": "none"}, "run_times": {"this_property": ["Our DFT code, r²SCAN single point with Bader charges (64 atoms, 54 k-points): 99 s on 16 vCPUs (AMD EPYC)."]}}